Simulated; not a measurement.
{"formula": "RhTe6I3", "space_group": "R-3c", "property": "relaxed structure and formation energy", "method": {"name": "r²SCAN+rVV10", "program": "our DFT code", "known_error": "On crystals of molecules or chains in our tests, it missed measured formation enthalpies by 0.07 eV per atom and volumes by 3% on average. Its competing phases and elements may have used any of our builds. Put on one zero, their energies agreed within 0.13 meV per atom in nine of ten, but about one magnetic run in fifty ended in another state."}, "notes": ["A learned potential took the relaxation's first steps, and DFT finished it. No distortion of lower symmetry was looked for, except any that an order of spins or orbitals brings, so the crystal may be unstable against one.", "The values with spin–orbit coupling rest on a further run, with no atom moved. All the others leave it out. In our tests on six compounds, our DFT code and VASP differed by 0.01 eV per atom on average in the coupling's effect on the formation energy.", "The hull is built from a list of measured and predicted phases of these elements, in the same method. Most of those were relaxed by a learned potential and then loosely by DFT, which in a few left the potential's cell as it was.", "In our tests the cohesive energies of 22 transition metals missed by 0.4 eV per atom on average, and a compound carries its elements' errors in proportion.", "The formation energy is relative to fcc Rh, trigonal Te and solid I₂.", "Our list of phases has no other structure of this formula, so none was compared.", "Without spin–orbit coupling, a narrow gap in r²SCAN+rVV10 of a compound of Sb, Te, Hg or Tl can be too wide as well as too narrow.", "With spin–orbit coupling a gap in r²SCAN+rVV10 is usually too narrow, so it needn't be nearer the real one than the gap without."], "caution": "Some of these results are doubtful; see the notes after them.", "values": {"formation_energy_eV_per_atom": -0.243, "energy_above_hull_meV_per_atom": 0, "cohesive_energy_eV_per_atom": 2.76, "band_gap_eV": 1.11, "gap_is_direct": true, "least_direct_gap_eV": 1.11, "density_g_per_cm3": 6.04, "volume_Å3_per_atom": 34.35, "magnetic_order": "none", "formation_energy_with_spin_orbit_eV_per_atom": -0.232, "band_gap_with_spin_orbit_eV": 1.0, "least_direct_gap_with_spin_orbit_eV": 1.02, "dimensions_of_bonding": 1, "is_polar": false, "nearest_neighbours_Å": {"Rh–Te": 2.69, "Te–I": 3.09}, "neighbours": {"Rh": "6 Te at 2.69 Å [RhTe₆ octahedron, angles 84 to 97°]", "Te": "1 Rh at 2.69 Å, 2 Te at 2.90 Å and 1 I at 3.09 Å", "I": "2 Te at 3.09 Å (81° apart)"}, "lowest_mixture_of_other_formulas": [{"formula": "TeI", "space_group": "C2/m", "share_of_atoms": 0.533, "formation_energy_eV_per_atom": -0.09, "structure_is_from": "the Materials Project"}, {"formula": "Rh3Te8", "space_group": "R-3", "share_of_atoms": 0.367, "formation_energy_eV_per_atom": -0.411, "structure_is_from": "the Materials Project"}, {"formula": "Te2I", "space_group": "C2/m", "share_of_atoms": 0.1, "formation_energy_eV_per_atom": -0.068, "structure_is_from": "our own calculations"}], "energy_above_that_mixture_meV_per_atom": -37}, "structure": {"cell": {"a": 15.436, "c": 9.989}, "sites": [["Rh", "6a", 0, 0, 0.25], ["Te", "36f", 0.0679, 0.1635, 0.095], ["I", "18e", 0.7319, 0, 0.25]], "relaxed_in": "r²SCAN+rVV10", "before_relaxation": {"source": "a calculated one from the Materials Project", "space_group": "R-3c", "cell": {"a": 16.5, "c": 10.048}, "sites": [["Rh", "6a", 0, 0, 0.25], ["Te", "36f", 0.0691, 0.1543, 0.0963], ["I", "18e", 0.7433, 0, 0.25]]}}, "notes_on_the_results": {"notes": ["The strongest bonds, judged by their lengths, form chains, and the shortest contact between those is I–I at 3.76 Å.", "The Te₂I in the mixture lies 3 meV per atom below a measured form, which is in space group Pnma (COD 1527658).", "No moments survive from a start with parallel spins.", "The band gap is direct, at the zone-boundary point k = (0.5, 0.5, 0). Here k is in the reciprocal axes of the conventional cell.", "Its band edges weren't searched for again with spin–orbit coupling, so its gap with that may be too wide."]}, "run_times": {"relaxation_and_ground_state": ["Our DFT code, r²SCAN+rVV10 single point (20 atoms, 3×3×3 k-mesh, spin-polarised): 36 s on 4 vCPUs (Intel Xeon 6975P-C).", "Our DFT code, r²SCAN+rVV10 relaxation, 2 runs (20 atoms): 23 s (4×4×4 k-mesh, 2 steps) and 35 s (3×3×3 k-mesh, 8 steps) on 4 vCPUs (AMD EPYC 9R45).", "Our DFT code, r²SCAN+rVV10 single point with band energies, 2 runs (20 atoms, 3×3×3 k-mesh): 19 s (bands at 37 k-points) and 19 s (bands at 25 k-points) on 16 vCPUs (AMD EPYC).", "Our DFT code, r²SCAN+rVV10 single point (20 atoms, 2×2×2 k-mesh): 13 s on 4 vCPUs (AMD EPYC).", "Our DFT code, r²SCAN+rVV10+SOC single point with band energies (20 atoms, 2×2×2 k-mesh, bands at 7 k-points): 18 s on 16 vCPUs (AMD EPYC).", "Together these used 22 vCPU-minutes."]}}